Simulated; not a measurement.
{"formula": "C2H9MnNO7P2", "space_group": "Cc", "property": "refractive index and optical absorption", "method": {"name": "r²SCAN+U+rVV10 by independent particles, moved to HSE06's gap, without excitons, local fields, phonons or spin–orbit coupling", "program": "dft", "known_error": "We have no test on magnets, and in our tests on 54 other crystals with direct gaps over 1.2 eV, it missed the refractive index measured below the gap by 3% on average."}, "notes": ["In a magnet one shift for all transitions is crude, and those within an ion's own shell, which colour many such crystals, are missing.", "The onsets share the error of HSE06's gap. We have no test on such salts of divalent manganese, and in our tests on ten ionic halides without moments, to which it gave 4 to 6 eV, HSE06 was 1.1 to 2.6 eV narrower than the measured band gap.", "The remaining notes are on the crystal's structure and ground state.", "In our tests on oxides of divalent Mn or Ni, the gap in r²SCAN with a U was mostly too narrow, by up to 1.8 eV.", "r²SCAN+U+rVV10 can choose the wrong magnetic order, or give one to a crystal that really has none."], "structure": {"cell": {"a": 6.696, "b": 8.768, "c": 12.903, "beta": 95.43}, "sites": [["N", "4a", 0.0035, 0.2355, 0.0003], ["H", "4a", 0.0282, 0.2159, 0.9222], ["H", "4a", 0.096, 0.3251, 0.0239], ["H", "4a", 0.1457, 0.1339, 0.777], ["H", "4a", 0.2125, 0.0691, 0.0421], ["H", "4a", 0.2701, 0.1223, 0.4456], ["H", "4a", 0.2817, 0.1623, 0.5812], ["H", "4a", 0.4165, 0.2927, 0.8689], ["H", "4a", 0.4189, 0.3091, 0.2582], ["H", "4a", 0.4601, 0.4925, 0.5464], ["Mn", "4a", 0.1028, 0.4615, 0.743], ["C", "4a", 0.0659, 0.1004, 0.0648], ["C", "4a", 0.2944, 0.2117, 0.5044], ["P", "4a", 0.0999, 0.3568, 0.4794], ["P", "4a", 0.1094, 0.8563, 0.7036], ["O", "4a", 0.0537, 0.2178, 0.7922], ["O", "4a", 0.0534, 0.4271, 0.5805], ["O", "4a", 0.1608, 0.469, 0.4004], ["O", "4a", 0.1865, 0.3079, 0.2052], ["O", "4a", 0.2696, 0.0296, 0.2465], ["O", "4a", 0.4123, 0.2431, 0.9393], ["O", "4a", 0.4148, 0.3729, 0.7553]], "relaxed_in": "r²SCAN+U+rVV10 (U = 1.7 eV on Mn)", "starting_structure": "a measured one from the Crystallography Open Database"}, "values": {"refractive_index_at_long_wavelengths": 1.64, "electronic_permittivity": 2.71, "refractive_index_at_589_nm": 1.66, "refractive_index_at_589_nm_by_polarisation": {"along b": 1.65, "nearly perpendicular to the bc plane": 1.66, "at 7° from c": 1.67}, "birefringence_at_long_wavelengths": 0.013, "birefringence_at_589_nm": 0.014, "abbe_number": 69, "onset_of_direct_absorption_at_1_per_μm_eV": 6.42, "onset_above_band_gap_eV": 0.74, "onset_of_direct_absorption_at_10_per_μm_eV": 8.05, "direct_absorption_at_589_nm_per_μm": 0, "efficiency_of_an_ideal_solar_cell_0.5_μm_thick_by_direct_absorption_percent": 0.0}, "ground_state": {"method": "r²SCAN+U+rVV10", "program": "dft", "energy_above_hull_meV_per_atom": 96, "magnetic_order": "antiferromagnetic"}, "notes_on_the_results": {"notes": ["Every transition is moved up by 1.17 eV, which makes the least direct gap 5.69 eV, as in HSE06. That is also its band gap, to within 0.02 eV.", "The transition across r²SCAN+U+rVV10's least direct gap is forbidden or nearly so: its Kane energy 2|p|²/m is under 0.01 eV. The first transition at that point whose mean Kane energy is 1 eV or more lies 2.11 eV higher.", "Direct absorption that is under 1 per μm, but can still matter in a thick piece, begins at the least direct gap of 5.69 eV.", "Some polarisation reaches 1 per μm at 6.31 eV, and at 6.57 eV all of them do, a spread of 0.26 eV. The first polarisation lies at 20° from c and the last at 14° from b, 85° apart."]}, "run_times": {"this_property": ["HSE06 single point with band energies (88 atoms, 8 k-points, bands at 4 k-points, spin-polarised): 92 s on 32 vCPUs (AMD EPYC).", "r²SCAN+U+rVV10 single point with independent-particle optics (88 atoms, 72 k-points, 393 bands, k·p interpolation between the k-points, spin-polarised): 7.0 min on 16 vCPUs (AMD EPYC).", "r²SCAN+U+rVV10 single point with independent-particle optics (88 atoms, 72 k-points, 1 k-point for the optics, 155 empty bands, spin-polarised): 15 min on 16 vCPUs (AMD EPYC).", "Together these used 6.7 vCPU-hours."]}}